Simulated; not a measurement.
{"title": "CF₃• breaking the Si–O back bond of (*O)₂SiF₂, from the O side, on α-cristobalite SiO₂(101) with 4.9 F per nm² (after 1 HF)", "sort": "a radical's attack on a back bond", "process": "chemical etching, by neutral molecules or atoms in a vacuum, with no ions, light or solvent", "equation": "(*O)₂SiF₂ + CF₃(g) → (*O)SiF₂• + *OCF₃", "notation": "A star marks an atom that is bound to the rest of the solid, a dot a dangling bond, and (g) one molecule or atom in the gas.", "surface": "α-cristobalite SiO₂(101) with 4.9 F per nm². The surface had already been through (*O)₃SiF + HF(g) → (*O)₂SiF₂ + *OH. Each earlier step gave the lowest such product that a search found, whatever its barrier.", "molecules": ["CF₃, trifluoromethyl radical"], "series": [{"series": "A radical breaks one of a surface atom's bonds (the surface: α-cristobalite SiO₂(101) with 4.9 F per nm²; the site: 1; the bond: to *O (a back bond); the atom's end groups: F₂; the atom's bonds to the solid: 2; the atom that the radical attacks: its neighbour; the earlier steps: 1 × HF)", "what_changes": "the etchant", "here": "CF₃"}, {"series": "A radical breaks one of a surface atom's bonds (the etchant: CF₃; the surface: α-cristobalite SiO₂(101) with 4.9 F per nm²; the site: 1; the bond: to *O (a back bond); the atom's end groups: F₂; the atom's bonds to the solid: 2; the earlier steps: 1 × HF)", "what_changes": "the atom that the radical attacks", "here": "its neighbour"}, {"series": "A radical breaks one of a surface atom's bonds (the etchant: CF₃; the atom's end groups: F₂; the atom's bonds to the solid: 2; the atom that the radical attacks: its neighbour; the earlier steps: 1 × HF; the kind of bond: one to the solid)", "what_changes": "the surface and its site", "here": "α-cristobalite SiO₂(101) with 4.9 F per nm²; site 1; (*O)₂SiF₂; bond to *O (a back bond)"}, {"series": "A radical breaks one of a surface atom's bonds (the etchant: CF₃; the surface: α-cristobalite SiO₂(101) with 4.9 F per nm²; the site: 1; the atom's end groups at first: F; the atom that the radical attacks: its neighbour; the kind of bond: one to the solid; the earlier steps' gas: HF)", "what_changes": "the number of earlier steps on that atom", "here": "1, (*O)₂SiF₂, bond to *O (a back bond)"}], "method": {"slab": "The slab was cut from the bulk crystal, with two sheets of tetrahedra. Its lowest layers are held at the bulk's places, and their cut bonds are capped with H. Its top was annealed with the learned potential PET-MAD-S 1.6, and r²SCAN+rVV10 then chose among several forms. For this record DFT relaxed all but the 40 held atoms of the slab's 106 (Si₃₂H₉O₅₆F₉), in a periodic cell of 12.86 by 12.86 Å at 99° (1.63 nm²) that is 25 Å high. The cell's sides and the held atoms' places were set beforehand, with our DFT code, another plane-wave PAW code.", "dft": "Plane-wave PAW DFT in VASP 6.6.1, with a cutoff of 500 eV, the Γ point alone, Gaussian smearing of 0.01 eV and a dipole correction. Each gas is one molecule in a box, at the same cutoff. The PAW datasets are VASP's C_GW_new, F_GW_new, H_GW, O_GW_new and Si, whose projectors are applied in real space on slabs. Structures were converged on r²SCAN+rVV10's own forces, to 0.03 eV/Å unless a doubt says otherwise, by our optimiser, in which a learned potential only chooses the next point. Each energy is then a single point from a fresh start, with its total moment held at a whole number. Where a closed shell on a slab had orbitals that polarise easily, or a narrow gap, a start with opposed moments was tried too, and a triplet if that won, if the gap was narrow or, in r²SCAN+rVV10, if one atom had filled and empty levels close together. A molecule with a small gap was tried at other total moments. Other methods began from r²SCAN+rVV10's moments, and on a slab kept an open shell's total. The lowest state is given, and that search can miss a lower one. The values in HSE06-D3(BJ), rev-vdW-DF2 and RPBE are such single points on r²SCAN+rVV10's structures, and not those methods' own minima or saddles. RPBE has no dispersion term, so can put a state that dispersion binds, as it does a large adsorbed molecule, far too high. Short launches in RPBE start each run, seed its spins, and print the charges of r²SCAN+rVV10's orbitals, which they then hold still. Their energies and forces, of which VASP can warn, aren't used. HSE06's exact exchange is on VASP's coarser grid (PRECFOCK = Fast), which by an estimate puts about 1% of such cases off by 0.02 to 0.05 eV, or over 10% of a small value.", "search": "Paths were searched with the potential PET-MAD (PET-MAD-S 1.6, learned from r²SCAN without spin), with D3(BJ) added. From 2 choices of reacting atoms it relaxed 112 poses with the bonds half made, tried to climb from 17 of them to saddles, and drove the bonds from 26 other starts, and found 12 paths, repeats included. 3 of the lowest paths were then tried in DFT. The record gives one that runs downhill from the gas if there is one, and otherwise the lowest, preferring those without side reactions. Each saddle has a negative curvature in DFT, and was followed down on both sides. A lower path, or another reaction altogether, may exist. Any barrier between the gas and the path's start wasn't searched for in DFT. Beside those counts, a second search from 38 new starts, with another learned potential, offered DFT one further path. The path that is given came from it. Paths that begin after some other reaction were refused. The lowest product was also sought by a second search, from new starts. Products with no other broken bond were also sought from every side of the bond. In a further try DFT led the etchant to the bond along 5 open lines, which PET-MAD had helped to choose. On a line, one of the etchant's atoms was held near points 0.2 Å apart while the rest relaxed roughly, and was then let go. Saddles were sought freely from the humps of any line that ended as asked. Of 5 starts, none gave the step's new bonds with no other change, and none took the etchant to another atom or bond.", "clusters": "A value “on a cluster” is the slab's in HSE06-D3(BJ), plus the named method's less HSE06-D3(BJ)'s on CH4F5O2Si2, which is cut from each structure around the reacting atoms, with H on its 4 cut bonds. A gas is its own cluster. Those runs are PySCF's, all-electron and scalar-relativistic (X2C), with density fitting and no counterpoise correction. The functionals are in x2c-TZVPPall with added diffuse functions, and the VV10 and rVV10 terms are evaluated on densities that were converged without them. Whatever the cluster leaves out, such as most of a molecule's binding by dispersion, stays the hybrid's. As a test of the cut, the change from r²SCAN+rVV10 to HSE06-D3(BJ) in the barrier differs by 0.02 eV between cluster and slab, or 1% of that value. In six steps of deposition, ωB97M-V's values on a cluster lay a mean 0.07 eV (6%) from its values on the whole slab in our DFT code, mostly binding more, and 0.19 eV (25%) for one adsorption.", "zero_point_terms": "They are harmonic, from the vibrations of 10 atoms at and around the reacting bonds, with all the others held. DFT's are from central differences of 0.03 Å, which soften the turning of an X–H, so that a free H₂'s or HF's reads up to about 200i cm⁻¹. "}, "known_errors": ["For five abstractions of H from silanes and germane by H or Br atoms in the gas, whose measured activation energies are 0.03 to 0.22 eV, r²SCAN+rVV10 and HSE06-D3(BJ) gave no barrier, and CCSD(T) on r²SCAN+rVV10's paths was 67% too low, so all missed our mark. The highest step of one atom's removal didn't predict the measured activation energies of eight whole etches of Si and SiO₂, and missed our mark. Three of those, all by halogens or their atoms, had a stage for which no path to a stable product was found, and the other five were off by 0.8 eV on average (about 80%). These checks, and any counts of repeated searches, are from calculations in our DFT code, another code. The quickest 26 of 28 steps that were searched afresh in both codes had the same sort of outcome, though in one a search found only a part of the path. Their r²SCAN+rVV10 barriers and other energies differed by a mean 0.018 eV (under 2%), and by at most 0.05 eV but for two reaction energies (0.13 and 0.28 eV), whose searches probably found different products. The other 2 weren't compared.", "In a random 44 steps with a whole barrier, a harder search from another seed moved that by a mean 0.04 eV (3%), and lowered no highest saddle by over 0.05 eV, but in two it found only a barrier 0.3 or 0.5 eV (5 or 48%) higher. Of eight with a partial or stray path, it lowered one by 1.05 eV (75% of those barriers' mean). Of 11 with no barrier, it gave a saddle in one. ", "Energies are electronic ones, extrapolated to no smearing, with no zero-point, thermal or entropy terms and no spin–orbit coupling. They hold for this slab and coverage, and the slab's size wasn't varied for this case.", "A surface that earlier steps prepared may not be in its lowest form. ", "A radical's barrier depends on the side from which it comes, and even a harder search can miss the best side. "], "doubts": ["Semilocal DFT spreads an unpaired electron too widely, which usually lowers a radical's barriers, and can remove them.", "Some of these results are doubtful; see the notes after them."], "reacting_bonds": {"mechanism_searched": "The radical binds to O, and the bond parts. An attack on the bond's other atom is another step.", "site_and_mechanism": "directly", "bonds_to_form": ["O85–C107"], "bonds_to_break": ["Si81–O85"]}, "outcome": "One saddle was found on the path.", "values": [{"quantity": "barrier, with further reactions"}, {"quantity": "saddle's energy from the gas, with further reactions"}, {"quantity": "reverse barrier, with further reactions"}, {"quantity": "largest rise, with further reactions"}, {"quantity": "adsorption energy", "definition": "The energy of the path's start less that of the reactants apart. It's negative where the gas binds, before it reacts. Only places near the reacting sites were searched.", "eV": {"r²SCAN+rVV10": -0.24, "HSE06-D3(BJ)": -0.14, "rev-vdW-DF2": -0.16, "RPBE": 0.19, "ωB97M-V on a cluster": -0.16}, "agreement": "The slab's 3 methods with dispersion agree on the sign, and span 0.10 eV, or 42% of r²SCAN+rVV10's value. RPBE, without dispersion, has the opposite sign to r²SCAN+rVV10.", "zero_point_term_to_add_eV": {"r²SCAN+rVV10": 0.02}}, {"quantity": "reaction energy, with further reactions"}, {"quantity": "reaction energy to the lowest product found", "definition": "The same equation's energy, to the lowest product of a separate search over sites and conformers, which a learned potential proposed and DFT relaxed. No path to that product was calculated. This case's series take this value. Its route or site: directly. In it O78 is bonded to C107 and Si54; Si81 is bonded to F101, F105 and O85; C107 is bonded to F108, F109, O78 and F110.", "eV": {"r²SCAN+rVV10": 1.3, "HSE06-D3(BJ)": 1.47, "rev-vdW-DF2": 1.26, "RPBE": 2.11}, "agreement": "The slab's 3 methods with dispersion agree on the sign, and span 0.21 eV, or 16% of r²SCAN+rVV10's value. RPBE, without dispersion, has the same sign as r²SCAN+rVV10."}], "notes": ["No rate is given, since the barrier or the vibrations that were calculated don't support one."], "states": {"about": "All of these are r²SCAN+rVV10's, unless a key names another method. An atom's number is its place in the cell, and a bonded neighbour is any atom within about 1.3 times the sum of the covalent radii, which at a saddle can be a mere contact. Energies count from the surface before the step, with any arriving gas far away. An imaginary wavenumber is from DFT's curvature along a direction that the optimiser's model gave, so its size is roughly a lower limit. Stiff vibrations are the harmonic ones above 1300 cm⁻¹, of the atoms around the reacting bonds alone. An atom's moment is that within its Voronoi cell. A slab's gap and edges are those of the whole thin slab at its k-points, surface states and underside included, so they aren't the material's own. Where a molecule has no bound empty level, its LUMO is a state of its box. The dipole is the whole cell's, and is positive where its positive end is on top. Bader's charges are from VASP's smooth valence density, in basins that critic2 found, and in tests lay up to 0.23 e from those of our DFT code (about 6% of Si's, and 10% of H's). ", "in_order": [{"state": "the surface before the step", "is": "a minimum", "lengths_Å": {"Si81–O85": 1.6}, "bonded_neighbours_Å": {"Si81": "F101 1.57, F105 1.58, O78 1.59, O85 1.60", "O85": "Si81 1.60, Si61 1.61"}, "bader_charges_e": {"Si81": 3.28, "O85": -1.62}, "gap_eV": {"r²SCAN+rVV10": 6.99, "HSE06-D3(BJ)": 8.18}, "band_edges_from_the_vacuum_eV": {"r²SCAN+rVV10": {"highest_filled": -9.26, "lowest_empty": -2.27}, "HSE06-D3(BJ)": {"highest_filled": -10.2, "lowest_empty": -2.02}}, "dipole_e_Å": -0.99, "angles_deg": {"Si81–O85–Si61": 148}}, {"state": "the arriving gas", "is": "a molecule of CF₃", "bonded_neighbours_Å": {"C107": "F108 1.32, F109 1.32, F110 1.32"}, "bader_charges_e": {"C107": 1.97}, "moments_muB": {"molecule": 1.0, "C107": 0.73}, "homo_lumo_gap_eV": {"r²SCAN+rVV10": 3.85, "HSE06-D3(BJ)": 4.78}}, {"state": "the path's start", "is": "a minimum", "energy_eV": -0.24, "lengths_Å": {"O85–C107": 3.13, "Si81–O85": 1.6}, "bonded_neighbours_Å": {"Si81": "F101 1.57, F105 1.58, O78 1.60, O85 1.60", "O85": "Si81 1.60, Si61 1.61", "C107": "F110 1.31, F108 1.32, F109 1.33"}, "bader_charges_e": {"Si81": 3.28, "O85": -1.62, "C107": 1.97, "sum over the atoms from the gas": 0.0}, "moments_muB": {"cell": 1.0, "C107": 0.72}, "gap_eV": {"r²SCAN+rVV10": 3.74, "HSE06-D3(BJ)": 4.77}, "dipole_e_Å": -0.98}, {"state": "the saddle", "is": "a saddle", "lengths_Å": {"O85–C107": 2.04, "Si81–O85": 1.73}, "angles_deg": {"Si81–O85–C107": 99}, "imaginary_wavenumber_per_cm": 249, "stiff_vibrations_per_cm": [1346], "bonded_neighbours_Å": {"Si81": "F101 1.59, F105 1.63, F108 1.76, O78 1.68, O85 1.73", "O85": "Si61 1.65, Si81 1.73", "C107": "F110 1.27, F109 1.28"}, "bader_charges_e": {"Si81": 3.29, "O85": -1.46, "C107": 1.83, "sum over the atoms from the gas": -0.16}, "moments_muB": {"cell": 1.0, "C107": 0.59, "F108": 0.15, "O85": 0.14}, "gap_eV": {"HSE06-D3(BJ)": 3.72}, "dipole_e_Å": -0.74, "other_bonds_since_the_reactants": "Si81–F108 formed, and C107–F108 parted"}, {"state": "the path's end", "is": "a minimum", "energy_eV": -0.16, "lengths_Å": {"O85–C107": 1.35, "Si81–O85": 3.1}, "bonded_neighbours_Å": {"Si81": "F101 1.56, F108 1.56, F105 1.58, O78 1.60", "O85": "C107 1.35, Si61 1.65", "C107": "F110 1.33, F109 1.34, O85 1.35"}, "bader_charges_e": {"Si81": 3.28, "O85": -1.4, "C107": 1.9, "sum over the atoms from the gas": -0.25}, "moments_muB": {"cell": 1.0, "C107": 0.72}, "gap_eV": {"r²SCAN+rVV10": 3.72, "HSE06-D3(BJ)": 4.67}, "dipole_e_Å": -1.0, "other_bonds_since_the_reactants": "Si81–F108 formed, and C107–F108 parted"}]}, "structures": {"about": "Positions in Å of the reacting groups and the atoms that hold them, with the vacuum along +z. The minima and saddles are r²SCAN+rVV10's. The slab is periodic in its plane, so two bonded atoms may be printed a cell apart.", "the path's start": "Si61 7.44 13.99 11.82; O78 3.82 13.35 12.38; Si81 4.97 13.21 13.48; O85 6.45 13.28 12.86; F101 4.80 14.34 14.55; F105 4.78 11.82 14.21; C107 8.34 12.96 15.33; F108 7.13 12.63 15.75; F109 8.95 11.92 14.79; F110 9.05 13.49 16.30", "the saddle": "Si61 7.37 14.03 11.84; O78 4.08 13.51 12.26; Si81 4.87 13.23 13.72; O85 6.44 13.34 13.01; F101 4.32 14.55 14.42; F105 4.21 11.76 13.88; C107 7.57 12.85 14.64; F108 5.68 12.87 15.24; F109 8.44 11.92 14.64; F110 8.02 13.93 15.11", "the path's end": "Si61 7.63 13.99 11.73; O78 3.62 13.19 12.52; Si81 3.99 13.10 14.07; O85 6.86 13.11 12.90; F101 2.76 13.06 15.02; F105 4.78 11.75 14.29; C107 7.38 12.93 14.12; F108 4.88 14.32 14.48; F109 8.40 12.06 14.16; F110 7.74 14.06 14.74"}, "notes_on_the_results": {"doubts": ["By the path's end, Si81–F108 formed, and C107–F108 parted too. The equation doesn't show that, and the energies include it.", "Another proposed path, which might be lower, came to nothing in DFT. The path has a hump, at which no saddle was found. "]}, "run_times": ["search for the lowest product with the learned potential PET-MAD and D3(BJ), 2 runs (106 to 110 atoms): 283 to 309 s each on 16 vCPUs (AMD EPYC, Intel Xeon).", "relaxations with the learned potential PET-MAD and D3(BJ) (106 atoms): 180 s on 8 vCPUs (Intel Xeon).", "search for the step's paths with the learned potential PET-MAD and D3(BJ) (110 atoms): 5,072 s on 16 vCPUs (AMD EPYC).", "starts for a second search with the learned potential PET-MAD and D3(BJ) (110 atoms): 535 s on 8 vCPUs (AMD EPYC).", "searches for saddles and their ends with a learned potential, and not DFT (110 atoms): 182 s on one shared H100.", "single points on a second search's paths with the learned potential PET-MAD and D3(BJ) (110 atoms): 44 s on 4 vCPUs (Intel Xeon).", "first guesses at the step's saddles with the learned potential PET-MAD and D3(BJ) (110 atoms): 316 s on 16 vCPUs (Intel Xeon).", "relaxations with a learned potential, and not DFT (110 atoms): 61 s on one shared H100.", "checks of the proposed structures with the learned potential PET-MAD and D3(BJ) (110 atoms): 23 s on 8 vCPUs (AMD EPYC).", "search for open lines to the bond with the learned potential PET-MAD and D3(BJ) (110 atoms): 1,611 s on 16 vCPUs (AMD EPYC).", "search for an intact product with the learned potential PET-MAD and D3(BJ) (110 atoms): 708 s on 16 vCPUs (Intel Xeon).", "single points of a molecule or a capped cluster in HSE06-D3(BJ), ωB97M-V, r²SCAN+rVV10, in a triple-zeta basis, in PySCF, 5 runs (4 to 14 atoms): 56 to 258 s each on 8 vCPUs (AMD EPYC, Intel Xeon)."]}